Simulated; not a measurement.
{"formula": "Fe4Al13", "space_group": "C2/m", "property": "relaxed structure and ground state", "method": {"name": "vdW-DF3-opt2", "program": "VASP 6.6.1", "in_general": "The crystal is relaxed with density functional theory in VASP, a plane-wave PAW code, using vdW-DF3-opt2, a nonlocal van der Waals functional, with spin. DFT starts from a learned potential's guess (PET-MAD or PET-OMat) where that lies near the starting structure, and from the starting structure too where the guess goes far. A few collinear magnetic orders are tried wherever a moment survives, and the relaxation keeps the starting symmetry unless such an order lowers it. All this is at 0 K, for perfectly ordered crystals, without zero-point energy, spin–orbit coupling or a Hubbard U. VASP gives the energies, forces and stresses, and our own optimiser moves the atoms and the cell, with the stress corrected for the finite cutoff."}, "values": {"volume_Å3_per_atom": 14.19, "density_g_per_cm3": 3.95, "formation_energy_eV_per_atom": -0.343, "band_gap_eV": 0.0, "magnetic_order": "none"}, "structure": {"cell": {"a": 15.35, "b": 7.994, "c": 12.379, "beta": 107.7}, "sites": [["Fe", "4i", 0.098, 0, 0.5146], ["Fe", "4i", 0.0988, 0, 0.8763], ["Fe", "4i", 0.4091, 0, 0.5121], ["Fe", "4i", 0.4148, 0, 0.1173], ["Fe", "8j", 0.18, 0.2925, 0.2221], ["Al", "2a", 0, 0, 0], ["Al", "4h", 0, 0.2498, 0.5], ["Al", "4i", 0.0217, 0, 0.6701], ["Al", "4i", 0.1772, 0, 0.2191], ["Al", "4i", 0.1961, 0, 0.7279], ["Al", "4i", 0.2588, 0, 0.5371], ["Al", "4i", 0.2628, 0, 0.9662], ["Al", "4i", 0.4121, 0, 0.7115], ["Al", "4i", 0.4261, 0, 0.9197], ["Al", "4i", 0.435, 0, 0.3268], ["Al", "8j", 0.0077, 0.2332, 0.17], ["Al", "8j", 0.1319, 0.2117, 0.3901], ["Al", "8j", 0.137, 0.2187, 0.0221], ["Al", "8j", 0.178, 0.2802, 0.8344], ["Al", "8j", 0.1854, 0.282, 0.6108]], "relaxed_in": "vdW-DF3-opt2", "starting_structure": "a calculated one from the Materials Project", "before_relaxation": {"space_group": "C2/m", "cell": {"a": 15.302, "b": 7.987, "c": 12.301, "beta": 107.75}, "sites": [["Fe", "4i", 0.0967, 0, 0.5145], ["Fe", "4i", 0.0979, 0, 0.8763], ["Fe", "4i", 0.4092, 0, 0.5121], ["Fe", "4i", 0.4154, 0, 0.118], ["Fe", "8j", 0.1806, 0.2944, 0.2231], ["Al", "2a", 0, 0, 0], ["Al", "4h", 0, 0.251, 0.5], ["Al", "4i", 0.0206, 0, 0.6709], ["Al", "4i", 0.1748, 0, 0.2184], ["Al", "4i", 0.1942, 0, 0.7283], ["Al", "4i", 0.2599, 0, 0.544], ["Al", "4i", 0.263, 0, 0.9627], ["Al", "4i", 0.4147, 0, 0.7135], ["Al", "4i", 0.426, 0, 0.9202], ["Al", "4i", 0.434, 0, 0.3266], ["Al", "8j", 0.0072, 0.2342, 0.1689], ["Al", "8j", 0.1318, 0.2133, 0.3906], ["Al", "8j", 0.1376, 0.2186, 0.0223], ["Al", "8j", 0.1778, 0.2797, 0.8352], ["Al", "8j", 0.1853, 0.2827, 0.6111]]}}, "notes_on_the_results": {"notes": ["Relaxed Fe₄Al₁₃: space group C2/m, 51 atoms in the primitive cell, 14.19 Å³ per atom, 3.95 g/cm³", "Neighbours: Fe1 and Fe3 have 10 Al at 2.40 to 2.76 Å and 1 Fe at 2.89 to 2.92 Å. Fe2 has 10 Al at 2.42 to 2.70 Å. Fe4 has 11 Al at 2.45 to 2.85 Å. Fe5 has 9 Al at 2.34 to 2.60 Å. Al1 has 2 Fe at 2.46 Å and 8 Al (4 at 2.68 and 4 at 2.79 Å). Al2 has 4 Fe at 2.47 Å and 8 Al at 2.77 to 2.88 Å. Al3 has 3 Fe (1 at 2.46, 1 at 2.47 and 1 at 2.54 Å) and 7 Al (1 at 2.55, 2 at 2.81 and 4 at 2.85 Å). Al4, Al6 and Al7 have 2 Fe at 2.34 to 2.51 Å and 10 Al at 2.67 to 3.11 Å. Al5 and Al9 have 4 Fe at 2.46 to 2.70 Å and 7 Al at 2.52 to 2.81 Å. Al8 has 4 Fe (1 at 2.46, 2 at 2.48 and 1 at 2.85 Å) and 7 Al at 2.52 to 2.67 Å. Al10 has 3 Fe (1 at 2.44, 1 at 2.52 and 1 at 2.61 Å) and 7 Al at 2.53 to 2.88 Å. Al11 has 3 Fe (1 at 2.43, 1 at 2.54 and 1 at 2.57 Å) and 9 Al at 2.67 to 3.11 Å. Al12, Al14 and Al15 have 3 Fe at 2.45 to 2.76 Å and 9 Al at 2.61 to 3.06 Å. Al13 has 3 Fe (1 at 2.43, 1 at 2.45 and 1 at 2.80 Å) and 9 Al at 2.63 to 3.08 Å.", "Formation energy: −0.343 eV per atom, from ferromagnetic bcc Fe (space group Im-3m) and fcc Al (space group Fm-3m).", "Magnetism: no moments. No lower state came from starting with parallel or opposed spins.", "Band gap (vdW-DF3-opt2): none, so it is a metal. The density of states at the Fermi level, averaged over about 0.1 eV, is 0.34 per eV per atom."]}, "run_times": {"this_calculation": ["The learned potential PET-OMat, first guess at the structure, which DFT may not use (51 atoms): 12 s on 4 vCPUs (AMD EPYC).", "VASP, vdW-DF3-opt2 single point, 13 runs (51 atoms): from 4.7 min (48 k-points, light settings) to 41 min (30 k-points, spin-polarised, light settings) on 32 vCPUs, summing to 3.5 h.", "The learned potential PET-OMat, finite-difference Hessian to precondition DFT's relaxation (51 atoms): 18 s on 4 vCPUs (Intel Xeon).", "VASP, vdW-DF3-opt2 relaxation (51 atoms, 30 k-points, 3 steps): 30 min on 32 vCPUs (AMD EPYC).", "VASP, vdW-DF3-opt2 single point with band energies (51 atoms, 72 k-points, bands at 77 k-points): 36 min on 32 vCPUs (Intel Xeon).", "Together these used 146 vCPU-hours."]}}